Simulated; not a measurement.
{"formula": "Ti6RhAu", "space_group": "Pm-3", "property": "orbital make-up of the electronic states", "method": {"name": "r²SCAN, with Löwdin's projections of the states", "program": "our DFT code", "known_error": "In our tests on 61 crystals, our DFT code and VASP agreed within 0.05 eV on a centre and 1 point on a share nine times in ten, but another choice of orbitals often changes a share by 10 to 60% of itself, and typically moves a centre by 0.1 eV, or by 0.3 for an early metal's d and 0.7 for a metal's p."}, "notes": ["Our DFT code projects the states on free atoms' orbitals, made orthogonal by Löwdin's method, and our own script averages over energy, so counts and shares are approximate.", "A shell's centre is the mean energy of the middle 80% of its filled states, over all its element's atoms, and its marks are the means around their 10% and 90% points. Its count includes its share of the bonds, so a formally empty shell has one too.", "Energies are from the Fermi level, and states are counted down to −12 eV, or −17 for Ti 3d. A shell may have gaps between its marks, so its centre is a mean and needn't be a level. Weight in a distant band can pull a mark far out, and the centre too.", "Densities of states are of both spins, and are converged to about 5%, except beside narrow peaks and in dips. Those at the Fermi level are averaged over about 0.1 eV, so beside a steep edge they take in its tail.", "The rest of the states lies in shells that aren't named, such as most elements' outer s, or in no orbital, as between the atoms. Most metals' empty p shells aren't projected on, so their neighbours' counts and shares take in part of that weight.", "These states are calculated without spin–orbit coupling, which would split Au 5d."], "caution": "The crystal's structure or ground state is in some doubt; see the notes after the results.", "values": {"filled_shells": {"Ti 3d": {"electrons_per_atom": 2.9, "centre_eV": -1.33, "lower_mark_eV": -3.9, "upper_mark_eV": -0.3}, "Rh 4d": {"electrons_per_atom": 8.3, "centre_eV": -2.94, "lower_mark_eV": -3.5, "upper_mark_eV": -1.5}, "Au 5d": {"electrons_per_atom": 9.4, "centre_eV": -5.71, "lower_mark_eV": -5.9, "upper_mark_eV": -5.1}}, "states_at_the_fermi_level_per_eV_per_atom": 0.81, "mean_states_per_eV_per_atom_in_ranges_from_the_fermi_level": {"−1.5 to 0 eV": 1.29, "−0.3 to 0 eV": 0.84, "0 to 0.3 eV": 0.88, "0 to 1.5 eV": 1.14}, "shares_at_the_fermi_level_percent": {"Ti 3d": 80, "Rh 4d": 4, "Au 5d": 1, "the rest": 15}, "states_at_the_fermi_level_per_eV_per_atom_of_its_element": {"Ti 3d": 0.86, "Rh 4d": 0.27, "Au 5d": 0.087}}, "structure": {"cell": {"a": 5.056}, "sites": [["Ti", "6f", 0.247, 0, 0.5], ["Rh", "1a", 0, 0, 0], ["Au", "1b", 0.5, 0.5, 0.5]], "relaxed_in": "r²SCAN", "starting_structure": "a calculated one from the Alexandria database"}, "ground_state": {"method": "r²SCAN", "program": "our DFT code", "energy_above_hull_meV_per_atom": 35, "magnetic_order": "ferrimagnetic", "kind_of_order_is_decided_in_this_method": false}, "notes_on_the_results": {"notes": ["Within 1.5 eV of the Fermi level the density of states, per eV and atom and averaged over about 0.1 eV, is highest (1.90) at −0.85 eV. It stays above half of that from −1.28 to −0.28 eV. Within 1.5 eV of the Fermi level it is lowest (0.53) at the lower end of that range.", "The remaining notes are on the crystal's structure and ground state.", "The magnetic order is undecided, since the lowest states are too close to rank with confidence. DFT often gives a metal weak moments that the real one lacks, so this one's may not be real."]}, "run_times": {"this_property": ["Our DFT code, r²SCAN single point with density of states (8 atoms, 7×7×7 k-mesh, 13×13×13 k-mesh for the density of states, spin-polarised): 40 s on 16 vCPUs (AMD EPYC)."]}}